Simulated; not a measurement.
{"property": "migration barrier, by several methods", "host": "GaN", "host_structure": "wurtzite", "defect": "interstitial Sn", "charge": 4, "unpaired_electrons": 0, "definition": "The highest point of the lowest path that was found on which the guest can travel without end in at least one direction, counted from the defect's lowest form (a form is a relaxed local minimum), at a fixed charge and spin. As for diffusion in equilibrium, the path needn't pass through that form, though a guest that starts there has to get out of it first. The guest may take a host atom's site while that atom stays beside it (within 3.3 Å for the lowest form, unless the path has a lower one, and about 4.7 Å on the way, or 0.3 Å more in the larger cell). It leaves out the energy to form the defect, and any trapping at others. That path is r²SCAN's, for travel within the (0 0 1) plane. A rough first look in r²SCAN tried the charges +4, +2 and 0. This one was taken as the lowest of those over part of the gap. It needn't be the stable one at a given Fermi level.", "in_every_method": "The structures are r²SCAN's, in fixed supercells on the host's r²SCAN lattice, and the other methods' values are at those. A method shares the doubts of those that it builds on. There is no zero-point, thermal or spin–orbit term, and the two functionals have no added dispersion term. The values are for supercells with no spin polarisation, and a state with opposite moments on two parts of the defect can be lower. A charged cell has a uniform background, and no correction, which would nearly cancel in a barrier.", "check_against_measurements": "Only the two functionals were set against measurements of anything like this defect. The search can miss a lower form or path, which no later method would mend, and a measured barrier can include trapping or be along a harder direction.", "methods": [{"method": "r²SCAN", "program": "dft", "how": "Plane-wave PAW DFT, on the host's r²SCAN lattice, with the supercell fixed and all atoms free. Forms were relaxed from many starts and joined by climbing-image elastic bands, in r²SCAN at 420 eV, in 96 sites with one mean-value k-point. The search then went on from its low forms and hops in 300 sites with one mean-value k-point. In all it took 181 relaxations and 112 bands in r²SCAN. r²SCAN's barrier is from single points on the deciding structures, at 520 eV with 2×2×2 k-points. Those runs were made earlier, and aren't among the times below.", "known_error": "It missed 10 loosely measured barriers of interstitials, most in nitrides, by 0.43 eV on average (at worst 1.15 too low).", "doubts": ["Some of these results are doubtful; see the notes after them."], "barrier_eV": 2.0, "notes_on_the_results": {"doubts": ["In r²SCAN a form with the displaced host atom further from the guest, or the host further rearranged, lies up to 0.5 eV below the lowest compact form. It isn't the zero here, so the barrier may be too low by that much, or the defect may break up before it travels."]}}, {"method": "HSE06", "program": "dft", "how": "r²SCAN's value, plus the change from r²SCAN to HSE06 in self-consistent single points, in 96 sites at 520 eV with one mean-value k-point.", "known_error": "With its own structures it did about as well as r²SCAN on those.", "barrier_eV": 2.07}, {"method": "RPA+ on r²SCAN's orbitals", "program": "dft", "how": "r²SCAN's value, plus the change from r²SCAN to exact exchange with random-phase correlation and a local short-range correction, evaluated once on r²SCAN's orbitals. That is for the whole cell of 96 sites at 500 eV, without the cores' correlation, at the one k-point (½, ½, 0).", "known_error": "It wasn't checked on this sort of defect, and was no nearer than r²SCAN to other guests' measured barriers. Another k-point moved its change by up to 0.24 eV in a test with a small gap, and by 0.03 or less in four others.", "barrier_eV": 2.08, "each_run_with_its_scf": ["21.2 minutes on 32 vCPUs, with 28 GiB", "35.6 minutes on 32 vCPUs, with 28 GiB"]}, {"method": "RPA+ on HSE06's orbitals", "program": "dft", "how": "HSE06's value, plus the change from HSE06 to exact exchange with random-phase correlation and a local short-range correction, evaluated once on HSE06's orbitals. That is for the whole cell of 96 sites at 500 eV, without the cores' correlation, at the one k-point (½, ½, 0).", "known_error": "It wasn't checked on this sort of defect, and was no nearer than r²SCAN to other guests' measured barriers. Other k-points moved its change by up to 0.05 eV in five hops in Si and Ge.", "barrier_eV": 2.1, "each_run_with_its_scf": ["36.1 minutes on 32 vCPUs, with 35 GiB", "45.2 minutes on 32 vCPUs, with 35 GiB"]}, {"method": "CCSD(T) embedded in RPA+", "program": "dft", "how": "The value in RPA+ on HSE06's orbitals, plus the change when coupled cluster with singles, doubles and perturbative triples replaces it for a region around the defect, in the same cell and at the same k-point. It keeps about 8 to 11 virtual natural orbitals for each occupied one, with an MP2 correction for more. The rest of the crystal stays in RPA+.", "known_error": "It wasn't checked on this sort of defect, and was no nearer than r²SCAN to other guests' measured barriers. A larger region or more virtual orbitals moved it by up to 0.03 eV in five simple closed-shell hops.", "why_null": "It wasn't run, since a region of whole shells, with all the nearest neighbours of the atoms that change, would have over about 48 occupied orbitals, the limit that was set for these machines' memory.", "barrier_eV": null}], "structures": {"about": "r²SCAN's places in the smaller cell, in Å, of the atoms near the change, at the minimum and then at the saddle, where like atoms are paired by nearness. The saddle needn't lie beside the minimum, so the arrows needn't show a single hop, and an atom's periodic image may be nearer to the guest than the place that is shown.", "unit_cell_ang": [[3.183, 0.0, 0.0], [-1.591, 2.757, 0.0], [0.0, 0.0, 5.183]], "supercell_ang": [[0.0, 0.0, -10.367], [9.549, -5.513, 0.0], [-9.549, -5.513, 0.0]], "atoms": ["Sn 0.00 0.00 0.00 → 0.12 -0.92 0.65", "Ga -2.18 1.27 -1.82 → -0.84 0.43 -1.42", "Ga -3.45 1.99 -3.70 → -3.25 1.90 -2.63", "N -5.01 2.89 -3.40 → -4.82 2.80 -3.27", "N -3.18 1.84 -0.40 → -3.16 1.81 -0.67", "N -0.16 1.92 -0.75 → -0.09 1.99 -0.81", "N -1.74 -0.82 -0.75 → -1.65 -0.95 -0.49", "N -0.03 0.02 -3.25 → -0.10 0.08 -3.17", "N -1.67 2.71 -3.22 → -1.69 2.85 -3.30", "N -3.18 0.10 -3.22 → -3.28 0.06 -3.27", "N -0.05 0.03 2.03 → -0.06 0.01 2.38", "N 1.64 -0.94 -0.73 → 1.64 -1.01 -0.68", "N -3.27 1.89 -5.71 → -3.25 1.91 -5.87", "Ga 0.12 1.89 -2.75 → 0.02 2.22 -2.82", "N 1.53 -2.72 1.89 → 1.46 -2.61 1.86", "Ga -5.06 2.92 -5.40 → -4.85 2.82 -5.22", "Ga -1.57 -1.04 -2.74 → -1.75 -1.01 -3.32", "Ga -1.54 2.83 -5.32 → -1.68 2.84 -5.25", "Ga -3.22 -0.08 -5.32 → -3.36 0.11 -5.24", "Ga -1.65 2.93 0.18 → -1.66 2.86 -0.01", "Ga -3.36 -0.04 0.17 → -3.30 0.01 0.08", "Ga 1.56 -2.78 -0.04 → 1.69 -2.94 -0.11", "Ga 1.60 -0.92 2.60 → 1.71 -0.88 2.83", "N -1.65 -2.71 1.90 → -1.62 -2.67 1.92", "Ga -1.68 -2.77 -0.04 → -1.72 -2.90 -0.05", "Ga -1.65 -0.93 2.62 → -1.78 -0.91 2.79", "Ga 1.60 -0.92 -2.68 → 1.58 -0.92 -2.65", "N -0.06 -3.62 -0.68 → -0.04 -3.66 -0.66", "Ga -6.45 1.86 -2.63 → -6.38 1.85 -2.65", "Ga -4.84 2.79 -0.03 → -4.78 2.76 -0.03", "Ga -4.83 4.66 -2.63 → -4.82 4.62 -2.61", "Ga 3.19 0.04 -0.04 → 3.18 0.01 -0.01", "Ga -1.65 4.62 -2.59 → -1.67 4.68 -2.63", "Ga -4.82 -0.88 -2.59 → -4.84 -0.90 -2.61", "Ga -0.01 1.89 2.62 → -0.06 1.95 2.60", "Ga 1.56 2.84 -0.04 → 1.55 2.76 -0.04"]}, "run_times": ["r²SCAN single point, in the DFT code, 2 runs (97 atoms): 11 s each on 16 vCPUs (AMD EPYC).", "HSE06 single point, in the DFT code, 2 runs (97 atoms): 56 to 58 s each on 16 vCPUs (AMD EPYC).", "RPA+ single point on r²SCAN's orbitals, in the DFT code, 2 runs (97 atoms): 1,274 to 2,137 s each on 32 vCPUs (AMD EPYC).", "RPA+ single point on HSE06's orbitals, in the DFT code, 2 runs (97 atoms): 2,166 to 2,713 s each on 32 vCPUs (AMD EPYC)."]}